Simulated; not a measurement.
{"material": "amorphous Al₆₄B₃₀Ge₆ oxide", "family": "silicate glasses and oxynitrides", "design": {"base": "Al", "second": "Ge", "second_percent": 6, "third": "B", "third_percent": 30, "fourth": null, "fourth_percent": 0, "nitrogen": 0}, "nominal_atomic_percent": {"Al": 25.3, "B": 11.86, "Ge": 2.37, "O": 60.47}, "method": "The learned potential PET-MAD-S 1.6 cooled 6 melts of about 101 atoms (starting temperature 3200 to 3900 K) at 89 to 110 K/ps, with its pressure corrected to DFT's, to 45% of their starting temperature, and then to 300 K in a few ps. r²SCAN+rVV10 then relaxed each glass's atoms and volume at 0 K. Springs kept the hot anions from pairing. So fast a quench leaves more disorder than a real glass has, and the composition may really crystallise or unmix. VASP then calculated the cells in r²SCAN+rVV10 at one k-point, without spin. A cell counts as relaxed if no force is over 0.15 eV/Å. A learned potential proposes how the ions follow a strain or a field, and directions in which it slides are pinned. That can leave one cell's modulus a fifth too high. The moduli are Voigt's averages, an upper bound. Neighbours are counted within 1.32 times the cation's usual distance to its three nearest anions, and their means are over the cations. The mean bond length averages each kind of bond's median. The formation energy is from the elements' crystals and molecules, whose runs had their own cutoff and k-meshes, with no correction. The electrons' responses are plain r²SCAN's. The spectrum is of independent electrons on a finer mesh, with the empty bands raised by HSE06's shift. Tauc's line is fitted where α is 30,000 to 200,000 per cm, and no gap is given where it ends well below the cells' lowest transitions. The index is at 633 nm, from ε∞ in a finite field, with that spectrum's dispersion.", "check_against_measurements": {"summary": "Against measurements on dense films and bulk glasses of oxides and oxynitrides, this method's mean error, and its root-mean-square error in a change, were: density 1% low and 5% (45 cases); Young's modulus 18% low and 21% (29 cases); index 1% high and 3% (34 cases); dielectric constant κ 3% low and 37% (76 cases); Tauc gap 13% low and 23% (31 cases, and 1 with no value). Over amorphous materials of all sorts, they were 1% high and 2% for 50 bond lengths, and 1% high and 13% for 53 coordination numbers. No formation energy or thermal conductivity was compared.", "properties": {"density": {"bar": "met", "least_change_taken_as_resolved": "12%"}, "Young's modulus": {"bar": "missed, with an error in a change of 21% (23% among films), against a bar of 11% and 64% for predicting no change", "least_change_taken_as_resolved": "26%"}, "refractive index": {"bar": "missed, with an error in a change of 4.1% among films, against a bar of 3.5% and 19% for predicting no change", "least_change_taken_as_resolved": "7%"}, "dielectric constant κ": {"bar": "missed, with an error in a change of 37% (45% among films), against a bar of 15% and 90% for predicting no change", "least_change_taken_as_resolved": "57%"}, "Tauc gap": {"bar": "missed, with an error in a change of 23%, against a bar of 9% and 39% for predicting no change", "least_change_taken_as_resolved": "26%"}, "mean bond length": {"bar": "missed, with an error in a change of 2.7% among films, against a bar of 2% and 22% for predicting no change", "least_change_taken_as_resolved": "4%"}, "mean coordination number": {"bar": "missed, with an error in a change of 13% (15% among films), against a bar of 10% and 69% for predicting no change", "least_change_taken_as_resolved": "17%"}}}, "density_g_per_cm3": {"mean": 2.936, "standard_error": 0.054, "cells": 6}, "youngs_modulus_gpa": {"mean": 116.768, "standard_error": 7.777, "cells": 5}, "refractive_index": {"mean": 1.625, "standard_error": 0.013, "cells": 4}, "static_dielectric_constant": {"mean": 6.626, "standard_error": 0.539, "cells": 4}, "tauc_gap_ev": {"mean": 5.407, "standard_error": 0.17, "cells": 4}, "mean_coordination": {"mean": 4.121, "standard_error": 0.05, "cells": 6}, "mean_bond_length_angstrom": {"mean": 1.712, "standard_error": 0.004, "cells": 6}, "formation_energy_ev_per_atom": {"mean": -2.901, "standard_error": 0.013, "cells": 6}, "reuss_lower_bound_on_youngs_modulus_gpa": 109.784, "neighbours": {"Al": {"O": {"number": 4.584, "median_distance_angstrom": 1.811}}, "B": {"O": {"number": 3.097, "median_distance_angstrom": 1.381}}, "Ge": {"O": {"number": 4.286, "median_distance_angstrom": 1.777}}, "O": {"Al": {"number": 1.924, "median_distance_angstrom": 1.811}, "B": {"number": 0.608, "median_distance_angstrom": 1.381}, "Ge": {"number": 0.163, "median_distance_angstrom": 1.777}}}, "spectrum": {"note": "Near and below the gap it includes the defect states that so fast a quench leaves.", "photon_energy_ev": [4.4, 4.9, 5.4, 5.9, 6.4, 6.9, 7.4, 7.9, 8.4], "epsilon_2": [0.0, 0.001, 0.012, 0.039, 0.115, 0.252, 0.391, 0.547, 0.703]}, "notes_on_the_results": {"remarks": ["Cell 2 gave no elastic constants. They came out unstable, which this method's noise can cause.", "HSE06's highest filled and lowest empty levels at Γ, which may be a defect's, lie 5.00, 5.00, 5.20, 5.39 eV apart in the cells. It puts the six levels on each side of the gap 1.22 eV further apart, on average, than r²SCAN does.", "Tauc's line is fitted to the cells' mean r²SCAN spectrum of independent electrons, raised by that much, where α is 30,000 to 200,000 cm⁻¹. α first reaches 10,000 cm⁻¹ at 6.10 eV and 100,000 cm⁻¹ at 7.65 eV.", "The cells' own indices are 1.619, 1.661, 1.597, 1.624, and those cells' mean density is 2.901 g/cm³."]}, "run_times": ["melt and quench on the learned potential PET-MAD-S 1.6 (with VASP's single points, to correct its pressure), 6 runs (99 to 104 atoms): 3,633 to 6,654 s each on 4 vCPUs (AMD EPYC, Intel Xeon).", "r²SCAN+rVV10 relaxation in VASP, 6 runs (99 to 104 atoms): 381 to 623 s each on 16 vCPUs (AMD EPYC, Intel Xeon).", "r²SCAN response to a field in VASP, 4 runs (99 to 104 atoms): 570 to 905 s each on 16 vCPUs (AMD EPYC, Intel Xeon).", "r²SCAN+rVV10 force constants in VASP, 4 runs (99 to 104 atoms): 882 to 1,055 s each on 16 vCPUs (AMD EPYC).", "r²SCAN+rVV10 elastic constants in VASP, 5 runs (99 to 101 atoms): 952 to 1,770 s each on 16 vCPUs (AMD EPYC).", "HSE06 levels in VASP, 4 runs (99 to 104 atoms): 147 to 174 s each on 16 vCPUs (AMD EPYC).", "r²SCAN optical spectrum in VASP, 4 runs (99 to 104 atoms): 475 to 1,049 s each on 16 vCPUs (AMD EPYC).", "r²SCAN+rVV10 elastic constants in VASP, with no result: 1,218 s on 16 vCPUs (AMD EPYC)."]}